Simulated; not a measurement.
{"formula": "Zr2CrAl3", "space_group": "P6_3/mmc", "property": "Bader charges", "method": {"name": "r²SCAN, with Bader's analysis of the density", "program": "our DFT code", "known_error": "In our tests on over 100 crystals, our DFT code's and VASP's mean charges of an element differed by 0.01 e in the median, and by about 0.3 e at most, in perchlorates, where our DFT code's match a calculation with all the electrons."}, "notes": ["A Bader charge is not an oxidation state: in a salt it's usually smaller, and in an alloy it also counts how the atoms share the space.", "Our own script averages the atoms' charges, and gives any maximum of the density on a bond between two like atoms of a non-metal or metalloid to those atoms.", "Electrons between the atoms, as in an electride, count as an atom's unless the density has a maximum there.", "The remaining notes are on the crystal's structure and ground state.", "r²SCAN puts the magnetic metals Cr, Fe and Co too low in energy beside many of their compounds, so one that has been made can seem unstable, most of all where that element is among its competing phases.", "r²SCAN can give a metal moments that are too large, or that the real one lacks, and can choose the wrong order."], "structure": {"cell": {"a": 5.343, "c": 8.597}, "sites": [["Zr", "4f", "1/3", "2/3", 0.0566], ["Cr", "2a", 0, 0, 0], ["Al", "6h", 0.8305, 0.661, 0.25]], "relaxed_in": "r²SCAN", "starting_structure": "a calculated one from the Alexandria database"}, "values": {"mean_charges_e": {"Zr": 1.05, "Cr": -0.68, "Al": -0.47}, "mean_basin_volumes_Å3": {"Zr": 17.3, "Cr": 18.4, "Al": 17.8}}, "ground_state": {"method": "r²SCAN", "program": "our DFT code", "energy_above_hull_meV_per_atom": 9, "magnetic_order": "ferromagnetic"}, "run_times": {"this_property": ["Our DFT code, r²SCAN single point with Bader charges (12 atoms, 864 k-points, spin-polarised): 18 s on 16 vCPUs (AMD EPYC)."]}}